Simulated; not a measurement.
{"formula": "MnZrO4", "space_group": "P2/c", "property": "refractive index and optical absorption", "method": {"name": "r²SCAN+U by independent particles, moved to HSE06's gap, without excitons, local fields, phonons or spin–orbit coupling", "program": "dft", "known_error": "We have no test on magnets, and in our tests on 54 other crystals with direct gaps over 1.2 eV, it missed the refractive index measured below the gap by 3% on average."}, "notes": ["In a magnet one shift for all transitions is crude, and those within an ion's own shell, which colour many such crystals, are missing.", "The onsets share the error of HSE06's gap. In our tests on 44 magnetic insulators of 3d metals, HSE06 missed the measured gap, mostly an edge of absorption, by 0.7 eV on average, and was usually too wide.", "The remaining notes are on the crystal's structure and ground state.", "In our tests on oxides, the gap in r²SCAN with a U missed measured ones by 0.5 eV on average, and was about as often too wide as too narrow.", "r²SCAN+U can choose the wrong magnetic order, or give one to a crystal that really has none."], "values": {"refractive_index_at_long_wavelengths": 2.4, "electronic_permittivity": 5.77, "refractive_index_at_589_nm": 2.51, "refractive_index_at_589_nm_by_polarisation": {"along b": 2.45, "at 39° from c": 2.47, "at 48° from a": 2.62}, "birefringence_at_long_wavelengths": 0.155, "birefringence_at_589_nm": 0.175, "abbe_number": 16, "onset_of_direct_absorption_at_1_per_μm_eV": 3.44, "onset_above_band_gap_eV": 0.33, "onset_of_direct_absorption_at_10_per_μm_eV": 3.76, "direct_absorption_at_589_nm_per_μm": 0, "efficiency_of_an_ideal_solar_cell_0.5_μm_thick_by_direct_absorption_percent": 1.5}, "structure": {"cell": {"a": 4.779, "b": 5.204, "c": 5.04, "beta": 98.84}, "sites": [["Mn", "2e", 0, 0.1634, 0.25], ["Zr", "2f", 0.5, 0.719, 0.25], ["O", "4g", 0.2313, 0.0794, 0.9832], ["O", "4g", 0.2571, 0.4055, 0.402]], "relaxed_in": "r²SCAN+U (U = 1.7 eV on Mn)", "starting_structure": "a calculated one from the Alexandria database"}, "ground_state": {"method": "r²SCAN+U", "program": "dft", "energy_above_hull_meV_per_atom": 44, "magnetic_order": "antiferromagnetic"}, "notes_on_the_results": {"notes": ["Every transition is moved up by 1.22 eV, which makes the least direct gap 3.33 eV, as in HSE06. The band gap in HSE06 is 3.11 eV, and without phonons nothing is absorbed between the two.", "The transition across r²SCAN+U's least direct gap is forbidden or nearly so: its Kane energy 2|p|²/m is under 0.01 eV. The first transition at that point whose mean Kane energy is 1 eV or more lies 1.96 eV higher.", "The polarisations' onsets lie close together: their spread, from where one reaches 1 per μm to where all do, is 0.05 eV.", "Up to 10 eV, the mean ε₂, smoothed by 0.1 eV, has peaks of 7.1 at 5.5 eV and 6.5 at 7.5 eV.", "Sunlight (AM1.5G) offers 1.3 mA/cm² above the band gap of 3.11 eV, of which a film 500 nm thick on a mirror, with no reflection at its front, absorbs 0.6 by direct transitions. With only the radiative loss of a perfect absorber with that gap, a film's efficiency would be 1.5%."]}, "run_times": {"this_property": ["HSE06 single point with band energies (24 atoms, 36 k-points, bands at 6 k-points, spin-polarised): 70 s on 16 vCPUs (AMD EPYC).", "r²SCAN+U single point with independent-particle optics, 2 runs (24 atoms, 168 k-points, spin-polarised): 35 s (1 k-point for the optics, 72 empty bands) and 17 min (100 empty bands, k·p interpolation between the k-points) on 16 vCPUs (AMD EPYC).", "Together these used 5.0 vCPU-hours."]}}